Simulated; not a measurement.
{"formula": "Cd5Se4S", "space_group": "P3m1", "property": "lattice thermal conductivity", "of": {"temperature_K": 600}, "method": {"name": "the phonons' Boltzmann equation with three-phonon, four-phonon and isotope scattering, and wave-like tunnelling between branches, on forces from r²SCAN+rVV10", "program": "The DFT code, phono3py 4.13 and FourPhonon 1.3, with our own scripts for the force constants", "known_error": "In our tests near 300 K, some in PBEsol, crystals that were too anharmonic for this method or had imaginary modes came out at 0.3 to 4 times the measured value."}, "notes": ["Se and S are ordered here on sites with like surroundings, over which a real sample may mix them at random. The conductivity is the ordered model's. Scattering by disorder is left out, so the disordered alloy's may be several times lower, above all where it mixes unlike masses.", "An element's sites are numbered in the order in which the structure lists them.", "Wavevectors q are in the reciprocal axes of the conventional cell."], "caution": "Some of these results are doubtful; see the notes after them.", "structure": {"cell": {"a": 4.281, "c": 34.916}, "sites": [["Cd", "1a", 0, 0, 0], ["Cd", "1a", 0, 0, 0.1952], ["Cd", "1a", 0, 0, 0.3902], ["Cd", "1a", 0, 0, 0.5934], ["Cd", "1a", 0, 0, 0.7966], ["Cd", "1b", "1/3", "2/3", 0.0934], ["Cd", "1b", "1/3", "2/3", 0.2885], ["Cd", "1b", "1/3", "2/3", 0.4918], ["Cd", "1b", "1/3", "2/3", 0.695], ["Cd", "1b", "1/3", "2/3", 0.8983], ["Se", "1a", 0, 0, 0.1193], ["Se", "1a", 0, 0, 0.3145], ["Se", "1a", 0, 0, 0.5177], ["Se", "1a", 0, 0, 0.7209], ["Se", "1a", 0, 0, 0.9241], ["Se", "1b", "1/3", "2/3", 0.4161], ["Se", "1b", "1/3", "2/3", 0.6193], ["Se", "1b", "1/3", "2/3", 0.8225], ["S", "1b", "1/3", "2/3", 0.0207], ["S", "1b", "1/3", "2/3", 0.2159]], "relaxed_in": "r²SCAN+rVV10", "starting_structure": "a calculated one from the Alexandria database"}, "values": {"conductivity_W_per_m_K": null}, "ground_state": {"method": "r²SCAN+rVV10", "program": "dft", "energy_above_hull_meV_per_atom": 5, "magnetic_order": "none"}, "notes_on_the_results": {"notes": ["The conductivity isn't settled, since in displacements as large as thermal motion's at 600 K the cubic forces are 35.6% of the harmonic ones, and we trust force constants of the lattice at rest only up to 30%. Its phonons' widths are on average 6.4% of their frequencies. The fitted force constants give no imaginary phonon.", "The solution itself came to 1.73 W/(m K), as a mean over directions. That and the figures below may be far off, and count as no values. In our tests, crystals that were too anharmonic mostly came out at 0.4 to 0.9 times their measured conductivities, but CuI at 4 times. The force constants were fitted to the forces in 70 randomly displaced supercells, with Born charges found by perturbation theory with r²SCAN.", "By direction, the solution came to 1.75 W/(m K) in the plane of a and b, and 1.68 along c.", "The heat capacity is 1.48 MJ/(m³ K). In displacements as large as classical thermal motion's, the cubic forces are 36% of the harmonic ones. The strongest bonds set that figure, which says little of a loosely held atom. Over all the modes, most of which carry little heat, the phonons' widths are on average 6.4% of their frequencies, and would be 3.3% without four-phonon scattering. Four-phonon collisions make 48% of the scattering of those that carry the heat.", "Half of the heat is carried by phonons below 30 cm⁻¹, and nine tenths below 88, in a spectrum that reaches 290 and whose widest gap runs from 134 to 169. Half is carried by free paths of over 29 nm, in modes that hold 1.2% of the heat capacity. Half is carried by phonons that are faster than 1.5 km/s, and half by those that live longer than 23 ps. These medians follow whichever modes still carry the heat, so more scattering can raise them.", "By frequency, in steps of 20 cm⁻¹ from zero, the shares of the heat are 28, 42, 14, 5, 3 and 6%, with 2% above 120. By branch, counted from the lowest at each wavevector, the first 6 carry 9, 12, 7, 8, 9 and 3%, and the other 54 together 51%.", "These are the 8 modes with the largest shares of the heat on this mesh of 363 wavevectors, each with its number of equivalent wavevectors, its frequency, speed and lifetime, and their joint share: branch 5 at q = (0, 0, 1/3), ×2, 13 cm⁻¹, 4.0 km/s, 190 ps, 5.5%; branch 9 at q = (1/11, 0, 0), ×6, 30 cm⁻¹, 3.4 km/s, 23 ps, 5.1%; branch 2 at q = (1/11, 0, 0), ×6, 13 cm⁻¹, 1.5 km/s, 79 ps, 3.4%; branch 10 at q = (0, 0, 1/3), ×2, 25 cm⁻¹, 3.9 km/s, 70 ps, 3.2%; branch 1 at q = (1/11, 0, 0), ×6, 12 cm⁻¹, 1.4 km/s, 64 ps, 2.3%; branch 2 at q = (1/11, 0, 1/3), ×6, 13 cm⁻¹, 1.3 km/s, 69 ps, 2.0%; branch 2 at q = (0, 1/11, 1/3), ×6, 13 cm⁻¹, 1.3 km/s, 68 ps, 2.0%; branch 1 at q = (1/11, 0, 1/3), ×6, 12 cm⁻¹, 1.4 km/s, 50 ps, 1.7%. The modes nearest Γ also stand for the longer waves that the mesh misses, so their shares, and those of the lowest frequencies, depend on the mesh. The four-phonon rates are sampled at random, so the lifetime and share of a mode that is scattered mostly that way can be far off.", "It would be 200% higher without four-phonon scattering, 1% higher with one isotope of each element, and 1% lower by relaxation times, which treat every collision as resisting the flow. The rise without four-phonon scattering is more than those collisions' share suggests, partly since it rests on modes with little other scattering, which are sampled coarsely. Tunnelling between modes gives 11% of it, or 0.20 W/(m K), which is left out of the shares of the heat above. Our own correction for the longest sound waves, which phono3py's mesh samples poorly, gives 5% of the conductivity. In grains of 100 nm, whose walls scatter every phonon, it is 1.26 W/(m K), or 73% as much. That includes 0.20 W/(m K) of tunnelling, which was calculated again with the walls' scattering added to the modes' widths. Of the heat in those grains, tunnelling aside, half is carried below 35 cm⁻¹ and nine tenths below 104, and the lowest three branches carry 22%. With tunnelling, the conductivity within such a grain is 1.35 W/(m K) along a, 1.35 along b and 1.08 along c. Tunnelling isn't calculated again for the mean values without four-phonon scattering and with one isotope of each element, but is held at 0.20 W/(m K).", "By the fitted force constants, the lowest optical mode at Γ is 14 cm⁻¹, moving the atoms mostly perpendicular to c, with 62% of its kinetic energy on Cd (12% on Cd9 and 11% on Cd7) and 34% on Se; and the lowest mode of the waves that double the cell, at A, is 7 cm⁻¹, moving the atoms mostly perpendicular to c, with 61% of its kinetic energy on Cd (12% on Cd3 and 12% on Cd8) and 37% on Se. Under 40 cm⁻¹ the fit can be off by tens of cm⁻¹, and can hide a weak instability. A mode can be low because its atoms are heavy, so these shares needn't show which atom is held most loosely.", "At 600 K its phonons are strongly damped. Heat then also shifts their frequencies, which is left out, and can change the value by a third or more. This cell is nearly made up of copies of a smaller one, whose branches it folds together, so tunnelling's share isn't settled. In our test, on structures that a learned potential relaxed and with its forces, practically pure MgO, Si and AlN in cells of 16 to 64 atoms got 11 to 25% less conductivity than in their own cells, and up to 22% of it counted as tunnelling, against under 1%.", "In its harmonic spectrum, by frozen waves, a mode at Γ or on the zone's boundary is too soft, beside the calculation's noise, to be sure of its frequency or that it's real.", "The remaining notes are on the crystal's structure and ground state.", "At its size, the gap in r²SCAN+rVV10 is typically 20 to 40% too narrow, by our tests, and can be under half the real one."]}, "run_times": {"this_property": ["Drawing of randomly displaced supercells: 2 s on 4 vCPUs (AMD EPYC).", "r²SCAN+rVV10 single point, 74 runs: from 29 s (80 atoms, 4 k-points) to 90 s (100 atoms, 12 k-points) on 16 vCPUs, summing to 64 min.", "r²SCAN DFPT permittivity and Born charges with their ground state (20 atoms, 64 k-points, 200-point k-mesh for the density and further k-points of its own for the field's response): 5.2 min on 16 vCPUs (Intel Xeon).", "phono3py and FourPhonon, phonon Boltzmann transport with three-phonon scattering and randomly sampled four-phonon processes, after a fit of force constants to given forces (20 atoms, 363 three-phonon q-points): 9.0 min on 16 vCPUs (AMD EPYC).", "Together these used 21 vCPU-hours."]}}